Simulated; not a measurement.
{"formula": "Fr2LiCrCl6", "space_group": "P-3m1", "property": "magnetocrystalline anisotropy and orbital moments", "method": {"name": "r²SCAN with spin–orbit coupling, in the projected form, by second variation", "program": "dft", "known_error": "On insulators with first-row d³ or high-spin d⁵ ions in our tests, it missed the measured anisotropy by up to 0.35 meV per magnetic atom. On eight of those in the DFT code, second variation missed by up to 0.13 meV, which was half of that crystal's measured value, and gave the wrong sign for one with a tiny anisotropy. r²SCAN has no unique form for spins that can tilt. On 60 random magnets with small cells, in the DFT code but with older PAW data and coarser k-meshes, the spin–orbit part in its multicollinear form, which we trust less, differed from the projected form's by a median of 21%, and had the other sign for 6. In the projected form, second variation came within 10% of self-consistent runs for 56 of the 58 of those that had both."}, "notes": ["These values belong to the calculated collinear order, which may well not be the real one, and another order would have others.", "Spin–orbit coupling is added to the collinear state by second variation. In r²SCAN the spin moments within atomic spheres are Cr ±2.70 μB. This calculation leaves out the U, so its moments and gap differ from the ground state's. Without spin–orbit coupling, and on a rough k-mesh, the gap is about 2.9 eV.", "With so heavy an element, second variation can be a third off a self-consistent result.", "The anisotropy is for 0 K, and includes the dipolar energy. We haven't tested the orbital moments against measurements.", "The remaining notes are on the crystal's structure and ground state.", "Nearly all the compounds of Fr from which the hull is built are copies of like elements' compounds, so a missing competing phase is likelier than usual.", "In our tests on five chlorides and bromides, the gap in r²SCAN with a U was up to 1.5 eV too narrow.", "r²SCAN+U+rVV10 can choose the wrong magnetic order, or give one to a crystal that really has none."], "values": {"anisotropy_constant_MJ_per_m3": 0.0032, "anisotropy_energy_meV_per_magnetic_atom": 0.0054, "easy_axis": "[−0.02 0.02 1]", "hard_axis": "[−1 1 −0.08]", "direction_is_clear_of_the_known_error": false, "orbital_moments_μB": {"spins along [−0.02 0.02 1]": {"Cr": -0.017}, "spins along [110]": {"Cr": -0.016}}}, "structure": {"cell": {"a": 7.225, "c": 6.005}, "sites": [["Fr", "2d", "1/3", "2/3", 0.2391], ["Li", "1a", 0, 0, 0], ["Cr", "1b", 0, 0, 0.5], ["Cl", "6i", 0.1532, 0.8468, 0.7309]], "relaxed_in": "r²SCAN+U+rVV10 (U = 1 eV on Cr)", "starting_structure": "a guess, made by putting other elements into another crystal's structure, with its cell estimated from like compounds, by learned potentials and a fit to DFT's volumes"}, "ground_state": {"method": "r²SCAN+U+rVV10", "program": "dft", "energy_above_hull_meV_per_atom": 0, "magnetic_order": "antiferromagnetic"}, "notes_on_the_results": {"notes": ["In the calculated order, spins are opposed in all of the Cr–Cr pairs at 6.01 Å and in 2/3 at 7.22 Å. The real crystal's pattern can be another.", "The easiest direction comes out as [−0.02 0.02 1]. Spins along [110] cost 0.0054 meV per magnetic atom more, and along [−1 1 −0.08], the hardest, 0.0111. The barrier between the first two is K = 0.0032 MJ/m³. K is less than semilocal functionals usually miss by in an insulator, so which direction is easier isn't settled. The order has less symmetry than the crystal, and this is for the domain whose spins are reversed by the shortest step along a and kept by that along [110].", "In meV per magnetic atom, the energy along [110] less that along [−0.02 0.02 1] is made of +0.0112 from spin–orbit coupling in second variation and −0.0058 from the dipolar fields between the atoms (without a sample's shape). Half the change in each element's spin–orbit energy is Fr +0.0078, Li +0.0000, Cr +0.0059, Cl −0.0021. That splits what two elements cause together equally between them, and would add up to the first part if second order were exact.", "Orbital moments are means over a site's atoms, projected on orthogonalised (Löwdin) atomic orbitals, in second variation, and positive where parallel to the atom's spin.", "The dipolar part is summed over the spin density of the run without spin–orbit coupling. It leaves out each atom's field on itself, taking an atom to be all the points that lie nearest to it. With touching spheres as the atoms, it would be −0.0063 meV per magnetic atom, in place of −0.0058.", "In its projected form, r²SCAN sees the spin density only along the direction that is being tested, so a tilt of the spins away from that direction has no exchange field.", "The finest k-mesh has 192 points, with a smearing of 0.05 eV. The directions are compared by their free energies at that smearing. The PAW data and the cutoff, of 528 eV, are the defaults of the DFT code."]}, "run_times": {"this_property": ["r²SCAN single point (20 atoms, 24 k-points, spin-polarised): 12 s on 8 vCPUs (Intel Xeon).", "NumPy and SciPy, dipolar sum over the spin density: 10 s on 8 vCPUs (Intel Xeon).", "r²SCAN single point with force-theorem magnetic anisotropy, continued from the converged state, 2 runs (20 atoms, 24 k-points, spin-polarised): 51 s and 2.2 min (192-point k-mesh for the non-self-consistent bands) on 8 vCPUs (Intel Xeon).", "Together these used 28 vCPU-minutes."]}}